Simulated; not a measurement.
{"formula": "MgCd7Te8", "space_group": "F-43m", "property": "Bader charges", "method": {"name": "r²SCAN+rVV10, with Bader's analysis of the density", "program": "our DFT code", "known_error": "In our tests on over 100 crystals, our DFT code's and VASP's mean charges of an element differed by 0.01 e in the median, and by about 0.3 e at most, in perchlorates, where our DFT code's match a calculation with all the electrons."}, "notes": ["Sites are numbered by element in the order of the structure's list, and are given only where an element's atoms differ by 0.05 e or more.", "A Bader charge is not an oxidation state: in a salt it's usually smaller, and in an alloy it also counts how the atoms share the space.", "Our own script averages the atoms' charges, and gives any maximum of the density on a bond between two like atoms of a non-metal or metalloid to those atoms.", "The values leave out spin–orbit coupling.", "The remaining notes are on the crystal's structure and ground state.", "The gap in r²SCAN+rVV10 is typically 20 to 30% too narrow, by our tests.", "With spin–orbit coupling a gap in r²SCAN+rVV10 is usually too narrow, so it needn't be nearer the real one than the gap without."], "caution": "The crystal's structure or ground state is in some doubt; see the notes after the results.", "structure": {"cell": {"a": 13.013}, "sites": [["Mg", "4a", 0, 0, 0], ["Cd", "4b", 0.5, 0.5, 0.5], ["Cd", "24g", 0.0007, 0.25, 0.25], ["Te", "16e", 0.1236, 0.1236, 0.1236], ["Te", "16e", 0.625, 0.625, 0.625]], "relaxed_in": "r²SCAN+rVV10", "starting_structure": "an ordered model of a disordered alloy, made by putting other elements into a structure from the Materials Project or the Crystallography Open Database and relaxing it with the learned potential PET-OMat"}, "values": {"mean_charges_e": {"Mg": 1.6, "Cd": 0.61, "Te": -0.73}, "charges_of_unlike_sites_e": {"Te1": -0.86, "Te2": -0.61}, "mean_basin_volumes_Å3": {"Mg": 7.7, "Cd": 24.5, "Te": 46.4}}, "ground_state": {"method": "r²SCAN+rVV10", "program": "our DFT code", "energy_above_hull_meV_per_atom": 1, "magnetic_order": "none"}, "notes_on_the_results": {"notes": ["The remaining notes are on the crystal's structure and ground state.", "The ground state's band edges weren't searched for again with spin–orbit coupling, so its gap with that may be too wide."]}, "run_times": {"this_property": ["Our DFT code, r²SCAN+rVV10 single point with Bader charges (16 atoms, 4×4×4 k-mesh): 25 s on 4 vCPUs (AMD EPYC)."]}}